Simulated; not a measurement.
{"formula": "Ca2Pd2Ag3", "space_group": "C2/m", "property": "Bader charges", "method": {"name": "r²SCAN, with Bader's analysis of the density", "program": "our DFT code", "known_error": "In our tests on over 100 crystals, our DFT code's and VASP's mean charges of an element differed by 0.01 e in the median, and by about 0.3 e at most, in perchlorates, where our DFT code's match a calculation with all the electrons."}, "notes": ["A Bader charge is not an oxidation state: in a salt it's usually smaller, and in an alloy it also counts how the atoms share the space.", "Our own script averages the atoms' charges, and gives any maximum of the density on a bond between two like atoms of a non-metal or metalloid to those atoms.", "Electrons between the atoms, as in an electride, count as an atom's unless the density has a maximum there."], "structure": {"cell": {"a": 9.929, "b": 4.139, "c": 7.113, "beta": 97.05}, "sites": [["Ca", "4i", 0.3776, 0, 0.6659], ["Pd", "4i", 0.0897, 0, 0.6538], ["Ag", "2a", 0, 0, 0], ["Ag", "4i", 0.3108, 0, 0.1088]], "relaxed_in": "r²SCAN", "starting_structure": "a calculated one from the Alexandria database"}, "values": {"mean_charges_e": {"Ca": 1.38, "Pd": -0.98, "Ag": -0.27}, "mean_basin_volumes_Å3": {"Ca": 14.1, "Pd": 25.8, "Ag": 21.8}}, "ground_state": {"method": "r²SCAN", "program": "our DFT code", "energy_above_hull_meV_per_atom": 43, "magnetic_order": "none"}, "run_times": {"this_property": ["Our DFT code, r²SCAN single point with Bader charges (7 atoms, 588 k-points): 37 s on 4 vCPUs (AMD EPYC)."]}}